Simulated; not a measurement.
{"formula": "Cr3SnN", "space_group": "P-4m2", "property": "relaxed structure and formation energy", "method": {"name": "r²SCAN", "program": "dft", "known_error": "On magnetic metals in our tests, it missed measured formation enthalpies by 0.08 eV per atom and volumes by 2% on average. Its competing phases and elements may have used one too. Put on one zero, their energies agreed within 0.13 meV per atom in nine of ten, but about one magnetic run in fifty ended in another state."}, "notes": ["A learned potential took the relaxation's first steps, and DFT finished it. No distortion of lower symmetry was looked for, except any that an order of spins or orbitals brings, so the crystal may be unstable against one.", "The values with spin–orbit coupling rest on a further run, with no atom moved and the spins started along c. All the others leave it out.", "The hull is built from a list of measured and predicted phases of these elements, in the same method. Most of those were relaxed by a learned potential and then loosely by DFT, which in a few left the potential's cell as it was.", "In our tests the cohesive energies of 22 transition metals missed by 0.4 eV per atom on average, and a compound carries its elements' errors in proportion.", "The states at the Fermi level are averaged over about 0.1 eV.", "A label such as Cr1 counts that element's sites, in the structure's order.", "A non-collinear magnetic order, of which none was calculated, may be lower.", "r²SCAN can give a metal moments that are too large, or that the real one lacks, and can choose the wrong order.", "r²SCAN's large moments on Cr made several metals' volumes over 5% too large in our tests.", "r²SCAN puts the magnetic metals Cr, Fe and Co too low in energy beside many of their compounds, so this crystal's energy above the hull may be too high."], "caution": "Some of these results are doubtful; see the notes after them.", "values": {"formation_energy_eV_per_atom": -0.242, "energy_above_hull_meV_per_atom": 103, "cohesive_energy_eV_per_atom": 3.94, "band_gap_eV": 0.0, "states_at_fermi_level_per_eV_per_atom": 0.55, "unenhanced_sommerfeld_coefficient_mJ_per_K2_per_mol_of_atoms": 1.31, "density_g_per_cm3": 6.92, "volume_Å3_per_atom": 13.86, "magnetic_order": "antiferromagnetic", "kind_of_order_is_decided_in_this_method": false, "net_moment_μB_per_formula_unit": 0.0, "formation_energy_with_spin_orbit_eV_per_atom": -0.242, "band_gap_with_spin_orbit_eV": 0.0, "states_at_fermi_level_with_spin_orbit_per_eV_per_atom": 0.55, "dimensions_of_bonding": 3, "is_polar": false, "nearest_neighbours_Å": {"Cr–N": 2.02, "Cr–Sn": 2.78}, "neighbours": {"Cr1": "2 N at 2.02 Å (180° apart), 8 Cr (4 at 2.78 and 4 at 3.01 Å) and 4 Sn at 2.93 Å", "Cr2": "2 N at 2.08 Å (171° apart), 8 Cr (2 at 2.78, 4 at 2.95 and 2 at 3.01 Å) and 4 Sn (2 at 2.78 and 2 at 3.01 Å)", "Sn": "12 Cr (4 at 2.78, 4 at 2.93 and 4 at 3.01 Å) [cuboctahedron]", "N": "6 Cr (2 at 2.02 and 4 at 2.08 Å) [NCr₆ octahedron, angles 86 to 94°]"}, "lowest_mixture_of_other_formulas": [{"formula": "CrN", "space_group": "Fm-3m", "share_of_atoms": 0.4, "formation_energy_eV_per_atom": -0.862, "structure_is_from": "the Materials Project"}, {"formula": "Cr", "share_of_atoms": 0.4}, {"formula": "Sn", "share_of_atoms": 0.2}], "energy_above_that_mixture_meV_per_atom": 103}, "structure": {"cell": {"a": 4.145, "c": 4.035}, "sites": [["Cr", "1a", 0, 0, 0], ["Cr", "2g", 0, 0.5, 0.4602], ["Sn", "1b", 0.5, 0.5, 0], ["N", "1d", 0, 0, 0.5]], "relaxed_in": "r²SCAN", "before_relaxation": {"source": "a calculated one from the Materials Project", "space_group": "Pm-3m", "cell": {"a": 3.937}, "sites": [["Cr", "3c", 0, 0.5, 0.5], ["Sn", "1a", 0, 0, 0], ["N", "1b", 0.5, 0.5, 0.5]]}}, "notes_on_the_results": {"notes": ["The crystal's relaxation began in space group Pm-3m with 5 atoms in the primitive cell, and didn't keep that symmetry.", "The formation energy is relative to antiferromagnetic bcc Cr, grey Sn and N₂ molecules.", "No other structure of this formula was found to lie lower.", "The magnetic order is undecided, since the lowest states are too close to rank with confidence."]}, "run_times": {"relaxation_and_ground_state": ["r²SCAN single point, 30 runs: from 4 s (5 atoms, 686 k-points, light settings) to 48 s (10 atoms, 432 k-points, spin-polarised, light settings) on 4 vCPUs, summing to 6.5 min.", "r²SCAN relaxation, 8 runs (spin-polarised): from 9 s (5 atoms, 9×9×9 k-mesh, 6 steps) to 37 s (10 atoms, 294 k-points, 6 steps) on 4 vCPUs, summing to 2.7 min.", "r²SCAN single point with band energies (10 atoms, 648 k-points, bands at 160 k-points, spin-polarised): 40 s on 4 vCPUs (Intel Xeon 6975P-C).", "r²SCAN single point with density of states (10 atoms, 128 k-points, 1,024-point k-mesh for the density of states, spin-polarised): 34 s on 4 vCPUs (Intel Xeon Platinum 8488C).", "r²SCAN+SOC single point with density of states (10 atoms, 128 k-points, 1,024-point k-mesh for the density of states): 8 s on one H100 GPU.", "Together these used 42 vCPU-minutes and 8 s of an H100."]}}